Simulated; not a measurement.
{"material": "amorphous Si₅₄Al₂₄Y₂₂ oxynitride with 5% N", "nominal_atomic_percent": {"Al": 8.8, "N": 3.17, "O": 60.16, "Si": 19.8, "Y": 8.07}, "how_its_cells_were_made": "The learned potential PET-MAD-S 1.6 cooled 6 melts of about 101 atoms (starting temperature 3900 to 4300 K) at 87 to 94 K/ps, with its pressure corrected to DFT's, to 45% of their starting temperature, and then to 300 K in a few ps. VASP, in r²SCAN+rVV10 without spin, then relaxed each glass's atoms and volume at 0 K. Springs kept the hot anions from pairing. So fast a quench leaves more disorder than a real glass has, and the composition may really crystallise or unmix.", "cell": "Number 5 of 6. One cell's values scatter about the glass's.", "atoms_in_the_cell": {"Al": 9, "N": 3, "O": 61, "Si": 20, "Y": 8}, "structure": {"method": "A learned potential's quench, last relaxed in r²SCAN+rVV10 by our DFT code.", "cubic_cell_side_angstrom": 10.951, "positions_angstrom": {"Al": [[9.72, 2.79, 7.79], [10.6, 4.15, 10.69], [2.08, 8.94, 5.0], [2.33, 3.55, 9.65], [4.76, 9.45, 6.17], [6.68, 3.56, 3.04], [0.18, 5.31, 3.51], [7.88, 3.99, 9.17], [6.79, 9.92, 10.44]], "N": [[1.61, 8.06, 8.76], [7.55, 10.74, 3.59], [1.34, 4.75, 10.51]], "O": [[6.81, 5.77, 6.79], [9.28, 4.95, 0.71], [5.93, 2.13, 3.67], [2.69, 3.33, 6.04], [3.18, 1.64, 2.91], [2.51, 5.99, 7.43], [6.84, 8.16, 9.71], [5.34, 3.57, 6.54], [10.17, 8.95, 2.76], [10.45, 2.8, 0.94], [3.29, 10.05, 5.46], [7.94, 7.99, 7.4], [3.88, 8.27, 7.18], [8.29, 7.14, 2.43], [8.35, 8.48, 4.57], [4.01, 1.51, 7.09], [0.85, 1.98, 4.93], [5.01, 2.1, 0.92], [4.98, 9.48, 10.42], [4.73, 5.7, 5.2], [6.78, 3.29, 10.28], [1.96, 7.35, 0.4], [10.02, 10.55, 4.8], [3.55, 5.38, 1.04], [9.85, 0.25, 10.57], [8.0, 10.3, 8.94], [7.91, 2.99, 7.65], [7.99, 10.43, 6.38], [4.81, 6.95, 2.89], [0.17, 3.53, 7.05], [1.88, 10.65, 7.79], [1.15, 5.56, 2.14], [6.97, 0.68, 0.03], [1.94, 1.9, 9.86], [5.87, 9.92, 7.55], [1.29, 9.83, 10.65], [5.67, 7.01, 0.62], [7.87, 5.78, 9.13], [9.85, 1.11, 8.02], [5.35, 8.33, 4.85], [0.88, 8.62, 6.27], [10.63, 0.48, 2.37], [10.41, 9.58, 8.33], [9.64, 3.65, 9.34], [5.94, 4.73, 1.99], [4.18, 7.03, 9.4], [8.03, 2.8, 2.07], [5.52, 0.2, 5.32], [5.15, 10.85, 2.57], [1.45, 10.03, 3.78], [3.64, 3.75, 8.58], [10.43, 6.78, 4.21], [6.97, 4.4, 4.54], [10.41, 7.76, 10.59], [0.95, 4.77, 4.96], [3.19, 0.29, 0.68], [9.53, 5.97, 7.12], [7.63, 9.35, 0.95], [9.84, 4.21, 3.23], [5.3, 1.33, 9.25], [2.77, 7.4, 4.55]], "Si": [[10.87, 10.27, 3.44], [9.37, 7.73, 3.49], [8.47, 10.11, 4.86], [7.43, 9.47, 7.6], [6.05, 0.56, 3.83], [0.99, 9.34, 7.77], [4.95, 5.89, 1.62], [6.03, 4.87, 5.72], [9.37, 3.69, 1.82], [5.29, 7.87, 10.18], [3.08, 7.29, 8.16], [3.85, 3.13, 7.14], [1.96, 5.77, 0.78], [1.05, 3.33, 5.71], [8.08, 6.38, 7.59], [4.1, 1.0, 1.78], [9.66, 10.85, 9.02], [6.0, 1.94, 10.59], [1.0, 8.26, 10.39], [4.34, 7.08, 4.48]], "Y": [[8.49, 7.11, 0.13], [0.57, 6.34, 6.54], [0.98, 0.82, 0.61], [8.59, 0.5, 1.5], [6.26, 1.41, 7.18], [2.81, 1.1, 4.95], [3.31, 0.11, 9.36], [6.56, 8.62, 2.76]]}}, "density": {"method": "The volume that VASP's r²SCAN+rVV10 gave after the learned potential's quench.", "known_error": "It was 4% from the measured density (root mean square) in 45 oxide glasses and dense films.", "g_per_cm3": 3.2}, "thermal_conductivity": {"method": "Calculated by the harmonic theory of Allen and Feldman, in r²SCAN+rVV10 without spin, by our plane-wave PAW DFT code. That relaxed the cell's atoms again at its volume, to 0.003 eV/Å, and found its force constants by perturbation theory, at 500 eV and Γ. They were interpolated to 4×4×4 wavevectors, with the long-ranged forces of the Born charges. A mode's diffusivity sums its couplings to the others by the heat flux, and we gave that sum's delta function a Gaussian's standard deviation of 1.4 meV, which is four spacings of the lower half of the modes. The modes have Bose–Einstein statistics, and the structure is frozen at every temperature. Anharmonicity, the long free paths of sound waves, any electrons' heat and a film's interfaces are left out.", "known_error": "It usually reads low, and it failed its check on films. For about 55 bulk oxide glasses at room temperature, it gave a median 0.8 of the measured value, and 0.65 to 1.1 for eight in ten. About a quarter of those were measured as diffusivities, which we multiplied by our own heat capacities. For 19 oxide and nitride films the median was 0.8 too, but that range was 0.5 to 1.6, and it predicted the changes between one laboratory's films no better than assuming none. In–Zn and In–Ga–Zn oxides read 0.45 to 0.75, and no oxide of Hf or Zr could be checked. Other temperatures are nearly unchecked, and the cold values can be much lower still, as Si₃N₄'s was at 100 K.", "at_300_k_w_per_m_k": 0.882, "along_x_y_and_z_at_300_k_w_per_m_k": [0.918, 0.809, 0.92], "by_temperature_w_per_m_k": {"100 K": 0.435, "150 K": 0.609, "200 K": 0.731, "250 K": 0.818, "300 K": 0.882, "400 K": 0.969, "500 K": 1.02, "600 K": 1.06}}, "dielectric_response": {"method": "Perturbation theory in r²SCAN+rVV10 by our DFT code, on a shifted 2×2×2 mesh, with the ions' part from the harmonic modes at Γ. One soft mode can dominate that part in a cell.", "known_error": "These weren't themselves checked against measurements. In 356 oxide cells both constants were a median 2% above those of a method in VASP, whose static constant erred by about 25% against measured oxides. That one was 1.6 to 1.8 times too high for five of nine films with much La or Zr, and only 0.4 to 0.6 of the four highest measured constants, those of Nb₂O₅, SrTa₂O₆, LaLuO₃ and a bismuth borate.", "electronic_dielectric_constant": 2.77, "static_dielectric_constant": 9.21, "mean_born_charges_e": {"Al": 2.7, "N": -2.11, "O": -1.82, "Si": 3.2, "Y": 3.6}}, "run_times": ["r²SCAN+rVV10 relaxation, perturbation theory with a field and Allen–Feldman sums in our DFT code (101 atoms): 430 s on 16 vCPUs (AMD EPYC)."]}